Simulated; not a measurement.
{"formula": "PtI2Cl2", "space_group": "Cmmm", "property": "band gap under pressure", "method": {"name": "r²SCAN+rVV10, from cells of slightly less and more volume with the shape and atoms relaxed, at 0 K", "program": "dft", "known_error": "In our tests of r²SCAN on nine mostly stiff crystals without moments, the gap's dE/d ln V was on average 1.0 eV from the measured one and its dE/dP 7 meV per GPa, though a soft crystal's error per GPa can be many times that."}, "notes": ["Its molecules, chains or layers are only weakly bound to one another, so the modulus, and any slope per GPa, is rough.", "The slopes leave out spin–orbit coupling, which can change them."], "caution": "The crystal's structure or ground state is in some doubt; see the notes after the results.", "values": {"gap_slope_with_pressure_meV_per_GPa": -121, "gap_slope_with_log_volume_eV": 3.04, "least_direct_gap_slope_with_log_volume_eV": 3.93, "hydrostatic_bulk_modulus_GPa": 25.2}, "structure": {"cell": {"a": 8.014, "b": 8.788, "c": 3.946}, "sites": [["Pt", "2a", 0, 0, 0], ["I", "4j", 0, 0.2055, 0.5], ["Cl", "4g", 0.2924, 0, 0]], "relaxed_in": "r²SCAN+rVV10", "starting_structure": "a guess, made by putting other elements into another crystal's structure, and relaxing or resizing it with learned potentials"}, "ground_state": {"method": "r²SCAN+rVV10", "program": "dft", "energy_above_hull_meV_per_atom": 0, "band_gap_eV": 0.47, "band_gap_with_spin_orbit_eV": 0.52, "magnetic_order": "none"}, "notes_on_the_results": {"notes": ["With 2% less and more volume (steps of 0.02 in ln V), and the shape and atoms relaxed, the pressure changes by +0.55 and −0.46 GPa, which is a bulk modulus of 25.2 GPa. Each 1% of volume changes a by 0.33%, b by 0.59% and c by 0.08%.", "The r²SCAN+rVV10 gap changes by −62 meV when squeezed and by +60 meV when stretched, so dE/d ln V is 3.04 eV and dE/dP is −120.6 meV per GPa.", "The least direct gap changes by −79 meV when squeezed and by +79 meV when stretched, so its dE/d ln V is 3.93 eV and its dE/dP is −155.8 meV per GPa.", "The remaining notes are on the crystal's structure and ground state.", "In r²SCAN+rVV10, a gap as narrow as this crystal's is often half the real one, or less."]}, "run_times": {"this_property": ["r²SCAN+rVV10 relaxation in a fixed cell, 8 runs (5 atoms, 300 k-points): from 3 s (1 step) to 12 s (3 steps) on 16 vCPUs, summing to 63 s.", "r²SCAN+rVV10 single point with band energies, 3 runs (5 atoms, 168 k-points): from 13 s to 13 s (both of those: bands at 35 k-points) on 4 vCPUs (Intel Xeon), summing to 39 s.", "Together these used 19 vCPU-minutes."]}}